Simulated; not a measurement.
{"series": "Loss of NHMe2 from In(NHMe2)Z3 as a neutral molecule, in the gas", "what_changes": "the ligand Z, which stays", "about": "These values are gathered from the members' own records, and the series may have further members that aren't given here. A pair of members is compared in the methods that have both. The methods disagree on it if two put it in opposite orders, each by more than any stated margin, and it's otherwise too close to tell if one is within that margin. Signs are counted likewise. A percentage is null where the mean size is within the margin. Agreement between methods doesn't show that they're right.", "quantities": [{"quantity": "the reaction's enthalpy at 298 K, in kJ/mol", "methods_and_checks": ["Single points, in Gaussian bases, on PBE0-D3(BJ) structures, with shared vibrational and spin–orbit terms. CCSD(T) is in a triple-zeta basis, with MP2's correction to quadruple zeta. A member may never have been made. The check that follows covers only the members that are marked as within it. On 25 measured binding enthalpies of neutral ligands (mostly CO on transition metals, and amines and ethers on group 13), ωB97M-V is off by a mean of 13 kJ/mol (12%), and misses the marks that were set beforehand."], "members": [{"member": "InH3(NHMe2) (Z = H)", "note": "It's within the check.", "ωB97M-V": 88.5, "PBE0-D3(BJ)": 86.9, "r²SCAN-D4": 91.3, "ωB97M(2)": 92.3, "CCSD(T)": 92.0}, {"member": "InMe3(NHMe2) (Z = Me)", "note": "It's within the check.", "ωB97M-V": 78.3, "PBE0-D3(BJ)": 74.1, "r²SCAN-D4": 77.8, "ωB97M(2)": 80.4, "CCSD(T)": 81.9}, {"member": "InF3(NHMe2) (Z = F)", "note": "It's within the check.", "ωB97M-V": 158.8, "PBE0-D3(BJ)": 154.7, "r²SCAN-D4": 158.8, "ωB97M(2)": 162.1, "CCSD(T)": 164.4}, {"member": "InCl3(NHMe2) (Z = Cl)", "note": "It's within the check.", "ωB97M-V": 145.6, "PBE0-D3(BJ)": 141.4, "r²SCAN-D4": 144.0, "ωB97M(2)": 149.1, "CCSD(T)": 149.1}, {"member": "InBr3(NHMe2) (Z = Br)", "note": "It's within the check.", "ωB97M-V": 137.7, "PBE0-D3(BJ)": 133.5, "r²SCAN-D4": 134.3, "ωB97M(2)": 141.4, "CCSD(T)": 142.8}], "agreement": {"margin": 4.0, "all methods": {"on_each_member's_sign": {"agree": 5, "disagree": 0}, "on_each_pair's_order": {"agree": 10, "disagree": 0}}, "PBE0-D3(BJ) against ωB97M-V": {"on_each_member's_sign": {"agree": 5, "disagree": 0}, "on_each_pair's_order": {"agree": 10, "disagree": 0}, "mean_difference": -3.66, "mean_absolute_difference_as_percent_of_the_mean_size": 3.0, "mean_absolute_difference_in_changes_between_members_as_percent_of_their_mean_size": 2.4}, "r²SCAN-D4 against ωB97M-V": {"on_each_member's_sign": {"agree": 5, "disagree": 0}, "on_each_pair's_order": {"agree": 10, "disagree": 0}, "mean_difference": -0.54, "mean_absolute_difference_as_percent_of_the_mean_size": 1.4, "mean_absolute_difference_in_changes_between_members_as_percent_of_their_mean_size": 6.4}, "ωB97M(2) against ωB97M-V": {"on_each_member's_sign": {"agree": 5, "disagree": 0}, "on_each_pair's_order": {"agree": 10, "disagree": 0}, "mean_difference": 3.28, "mean_absolute_difference_as_percent_of_the_mean_size": 2.7, "mean_absolute_difference_in_changes_between_members_as_percent_of_their_mean_size": 1.7}, "CCSD(T) against ωB97M-V": {"on_each_member's_sign": {"agree": 5, "disagree": 0}, "on_each_pair's_order": {"agree": 10, "disagree": 0}, "mean_difference": 4.26, "mean_absolute_difference_as_percent_of_the_mean_size": 3.5, "mean_absolute_difference_in_changes_between_members_as_percent_of_their_mean_size": 2.7}}}, {"quantity": "the length of the bond that breaks, in Å", "methods_and_checks": ["Relaxed in PBE0-D3(BJ), in the DFT code. On 33 measured gas-phase bond lengths, PBE0-D3(BJ) is off by a mean of 0.009 Å (0.5%), and passes the marks that were set beforehand."], "members": [{"member": "InH3(NHMe2) (Z = H)", "PBE0-D3(BJ)": 2.37}, {"member": "InMe3(NHMe2) (Z = Me)", "PBE0-D3(BJ)": 2.414}, {"member": "InF3(NHMe2) (Z = F)", "PBE0-D3(BJ)": 2.251}, {"member": "InCl3(NHMe2) (Z = Cl)", "PBE0-D3(BJ)": 2.271}, {"member": "InBr3(NHMe2) (Z = Br)", "PBE0-D3(BJ)": 2.281}]}]}